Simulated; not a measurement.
{"material": "amorphous Sr₀.₇Sc₀.₃O₁.₁₅ on GaN", "family": "amorphous insulators on GaN and silicon carbide", "design": {"channel": "GaN", "host": "Sr", "guest": "Sc", "share": 0.3, "nitrogen": 0}, "what": "one cell of amorphous Sr₀.₇Sc₀.₃O₁.₁₅", "formula": "Sc14Sr33O54", "method": "Quenched from the melt with the learned potential PET-MAD, which also gave the vibrations, and relaxed with its cell in r²SCAN (our DFT code). The gap with vibrations is from one snapshot, so its difference from the gap at rest is noisy. A gap is at Γ. It passes over one filled level for every 20 anions, and up to as many empty ones that are spread over fewer than ten atoms. Our DFT code is version 0.2.0, and VASP is version 6.6.1, in our patched build r10. PET-MAD gives forces in two ways, as the gradient of its energy and by a quicker direct prediction, which needn't agree with it. This cell was quenched with the gradient, and the glasses in the method's own check against measurements with the direct forces. The optical permittivity is from r²SCAN in VASP.", "check_against_measurements": {"summary": "Barriers for holes were compared with 18 photoemission values from three groups, mostly of simple oxides on GaN. A change of insulator within one group's values was 0.63 eV off, against 1.03 eV for predicting no change, but among the metal oxides alone it was hardly better than predicting no change. Barriers for electrons failed the same check (1.6 eV off, no better than no change), and oxynitrides, the interface's own dipole and the other properties are unchecked.", "properties": {"barrier for holes": {"bar": "missed, with an error in a change of 0.63 eV, where 0.5 was allowed and predicting no change gives 1.03", "least_change_taken_as_resolved": "0.65 eV"}}, "failed": {"barrier for electrons": "an error in a change of 1.63 eV, against a bar of 0.50 and 1.60 for predicting no change"}}, "known_limit": "Against 12 measured cases on GaN and SiC, ten of this method's conduction edges were within about 0.8 eV, as often high as low. MgO's was about 3 eV too low, and that of an oxide of Al and Ti 1.5 eV too high. So a change in the barrier for electrons between insulators was no better than predicting none.", "caveats": ["By our own rule, a cell is partly crystallised if its cations' strongest Bragg peak is over half a perfect crystal's. Glassy ones have 0.15 to 0.4 of it, and some lie between.", "The hybrid's gaps of these glasses can miss those of real films by about 2 eV either way. Silica's is 9.9 eV against a measured 8.9 (Afanas'ev and Stesmans, 2000), and MgO's barriers on GaN are 2.3 eV for holes and 0.1 for electrons, against a measured 1.2 and 2.8 (Supardan and colleagues, 2019)."], "quench_ps": 13.8, "partly_crystallised": false, "density_g_cm3": 4.153, "optical_permittivity_zz": 3.403, "gap_ev": {"r2scan": 3.238, "hse06": 4.164, "dielectric_dependent_pbe0": 5.261, "dielectric_dependent_pbe0_with_vibrations": 4.93}, "cations": {"Sc": {"anions_around": 4.5, "median_bond_angstrom": 2.022}, "Sr": {"anions_around": 5.697, "median_bond_angstrom": 2.531}}, "largest_force_left_ev_angstrom": 0.063, "structure_from_learned_potential": {"lattice_angstrom": [[12.115, 0.0, 0.0], [0.0, 12.115, 0.0], [0.0, 0.0, 12.115]], "sites_fractional": [["Sc", 0.7027, 0.5138, 0.9338], ["Sr", 0.0624, 0.9562, 0.2937], ["Sr", 0.8957, 0.783, 0.97], ["O", 0.3612, 0.8176, 0.4406], ["Sr", 0.7621, 0.5976, 0.6804], ["O", 0.0104, 0.3441, 0.7185], ["O", 0.6586, 0.7234, 0.2543], ["Sr", 0.1335, 0.6038, 0.9504], ["O", 0.2896, 0.3964, 0.9773], ["Sr", 0.4061, 0.5347, 0.8864], ["O", 0.4505, 0.0423, 0.6497], ["Sc", 0.2108, 0.7615, 0.4901], ["Sr", 0.4207, 0.0107, 0.0552], ["O", 0.0882, 0.7914, 0.8796], ["O", 0.2867, 0.976, 0.8968], ["Sr", 0.8912, 0.0422, 0.072], ["O", 0.7437, 0.9095, 0.0473], ["Sr", 0.3897, 0.2542, 0.5878], ["Sc", 0.453, 0.9, 0.5558], ["Sc", 0.9078, 0.5049, 0.0876], ["Sr", 0.0798, 0.6426, 0.29], ["Sr", 0.0589, 0.4988, 0.5823], ["O", 0.0376, 0.4199, 0.0121], ["O", 0.8946, 0.1758, 0.2114], ["O", 0.9408, 0.3731, 0.465], ["O", 0.9034, 0.4517, 0.238], ["O", 0.5591, 0.4556, 0.9898], ["Sr", 0.9034, 0.3018, 0.8827], ["Sc", 0.8521, 0.0415, 0.7408], ["O", 0.6507, 0.6712, 0.8398], ["Sr", 0.8472, 0.7531, 0.2247], ["Sr", 0.6246, 0.538, 0.1851], ["Sc", 0.5942, 0.3979, 0.4678], ["O", 0.4629, 0.8566, 0.1791], ["Sr", 0.1092, 0.0157, 0.8115], ["O", 0.2403, 0.1567, 0.7316], ["Sc", 0.1826, 0.4049, 0.0959], ["Sc", 0.3509, 0.8984, 0.2856], ["O", 0.2589, 0.0051, 0.1939], ["Sr", 0.3396, 0.538, 0.6153], ["O", 0.199, 0.8039, 0.6485], ["O", 0.4428, 0.5834, 0.2404], ["Sc", 0.3708, 0.0779, 0.7942], ["O", 0.5431, 0.1659, 0.1564], ["O", 0.7404, 0.1714, 0.7865], ["O", 0.8931, 0.6359, 0.392], ["O", 0.6823, 0.4113, 0.3235], ["Sr", 0.8171, 0.3164, 0.6268], ["Sr", 0.8675, 0.1048, 0.3975], ["Sr", 0.5891, 0.3102, 0.7839], ["O", 0.7687, 0.621, 0.0468], ["O", 0.4117, 0.3922, 0.7404], ["Sr", 0.0828, 0.2149, 0.5797], ["Sr", 0.6475, 0.9265, 0.3042], ["Sr", 0.6517, 0.0429, 0.9125], ["O", 0.7304, 0.4792, 0.5298], ["O", 0.2362, 0.7762, 0.2357], ["Sr", 0.5268, 0.6884, 0.3987], ["Sc", 0.0519, 0.7768, 0.7195], ["O", 0.4317, 0.0317, 0.3632], ["O", 0.5212, 0.888, 0.9016], ["O", 0.8658, 0.119, 0.5964], ["Sr", 0.3161, 0.7895, 0.8136], ["O", 0.9902, 0.6498, 0.0938], ["Sr", 0.323, 0.4532, 0.3523], ["O", 0.6, 0.2787, 0.5863], ["O", 0.2155, 0.3122, 0.2227], ["Sr", 0.7395, 0.282, 0.1848], ["O", 0.213, 0.5457, 0.171], ["Sc", 0.3294, 0.6639, 0.1589], ["Sc", 0.8339, 0.4826, 0.393], ["O", 0.319, 0.6932, 0.9968], ["Sc", 0.5263, 0.1612, 0.322], ["O", 0.443, 0.2867, 0.3872], ["Sr", 0.2097, 0.3566, 0.79], ["O", 0.0759, 0.811, 0.4211], ["O", 0.2247, 0.3646, 0.5558], ["O", 0.4809, 0.5126, 0.4799], ["Sr", 0.8975, 0.8064, 0.5042], ["O", 0.6713, 0.1234, 0.3789], ["O", 0.5977, 0.8823, 0.4944], ["Sr", 0.4483, 0.2969, 0.04], ["O", 0.7896, 0.3971, 0.0247], ["O", 0.4677, 0.7835, 0.6766], ["O", 0.7529, 0.4403, 0.7938], ["O", 0.4737, 0.156, 0.8978], ["Sr", 0.2681, 0.1572, 0.3258], ["O", 0.941, 0.0888, 0.8795], ["O", 0.2036, 0.6006, 0.4626], ["Sc", 0.5967, 0.8169, 0.7774], ["O", 0.2312, 0.5711, 0.7798], ["O", 0.9982, 0.8936, 0.1139], ["Sr", 0.6482, 0.0796, 0.5853], ["O", 0.0856, 0.1316, 0.3967], ["O", 0.7147, 0.9346, 0.7489], ["O", 0.9498, 0.6629, 0.6627], ["Sr", 0.1791, 0.8652, 0.0566], ["O", 0.8522, 0.9172, 0.3443], ["Sr", 0.604, 0.7724, 0.0528], ["Sr", 0.0232, 0.2985, 0.2927], ["O", 0.9703, 0.9169, 0.6981]]}, "structure_after_r2scan": {"lattice_angstrom": [[12.124, -0.487, 0.008], [-0.487, 11.98, -0.166], [0.008, -0.166, 12.093]], "sites_fractional": [["Sc", 0.7053, 0.511, 0.9392], ["Sr", 0.0624, 0.955, 0.2923], ["Sr", 0.9069, 0.7712, 0.9628], ["O", 0.3621, 0.8128, 0.4404], ["Sr", 0.7618, 0.5989, 0.6818], ["O", 0.0136, 0.3379, 0.7187], ["O", 0.6608, 0.7298, 0.2444], ["Sr", 0.1342, 0.5938, 0.9329], ["O", 0.2874, 0.4032, 0.9696], ["Sr", 0.4191, 0.5408, 0.8857], ["O", 0.4517, 0.0303, 0.6635], ["Sc", 0.209, 0.7582, 0.4875], ["Sr", 0.4267, 0.0043, 0.0602], ["O", 0.09, 0.7887, 0.8726], ["O", 0.2856, 0.974, 0.9063], ["Sr", 0.8828, 0.0452, 0.078], ["O", 0.702, 0.9501, 0.073], ["Sr", 0.3864, 0.249, 0.5846], ["Sc", 0.4521, 0.888, 0.5655], ["Sc", 0.914, 0.5029, 0.0886], ["Sr", 0.0746, 0.6325, 0.2923], ["Sr", 0.0711, 0.4946, 0.5933], ["O", 0.0344, 0.4169, 0.0103], ["O", 0.8968, 0.1895, 0.2113], ["O", 0.9416, 0.3768, 0.4642], ["O", 0.9252, 0.4665, 0.2427], ["O", 0.5575, 0.454, 0.9929], ["Sr", 0.8983, 0.3014, 0.8813], ["Sc", 0.8508, 0.0402, 0.7387], ["O", 0.6441, 0.6626, 0.8472], ["Sr", 0.8508, 0.7491, 0.224], ["Sr", 0.6234, 0.5351, 0.188], ["Sc", 0.5939, 0.4008, 0.4662], ["O", 0.4575, 0.8482, 0.1891], ["Sr", 0.1029, 0.0237, 0.8432], ["O", 0.239, 0.1514, 0.7397], ["Sc", 0.1815, 0.402, 0.0889], ["Sc", 0.347, 0.899, 0.292], ["O", 0.2607, 0.9978, 0.1929], ["Sr", 0.3578, 0.5495, 0.6126], ["O", 0.2074, 0.8059, 0.6457], ["O", 0.4417, 0.5825, 0.2296], ["Sc", 0.3664, 0.0759, 0.7996], ["O", 0.5256, 0.1718, 0.165], ["O", 0.7377, 0.1708, 0.7735], ["O", 0.88, 0.6449, 0.3894], ["O", 0.6867, 0.4111, 0.3218], ["Sr", 0.8202, 0.3165, 0.6249], ["Sr", 0.8699, 0.1141, 0.3939], ["Sr", 0.5867, 0.3087, 0.7817], ["O", 0.7777, 0.623, 0.0507], ["O", 0.421, 0.3993, 0.7339], ["Sr", 0.081, 0.1981, 0.5847], ["Sr", 0.6551, 0.9348, 0.2888], ["Sr", 0.6443, 0.0461, 0.904], ["O", 0.7376, 0.4744, 0.5332], ["O", 0.2305, 0.7702, 0.2411], ["Sr", 0.5269, 0.7012, 0.3877], ["Sc", 0.0564, 0.7895, 0.712], ["O", 0.4182, 0.0411, 0.376], ["O", 0.5157, 0.8745, 0.8991], ["O", 0.8673, 0.1139, 0.5921], ["Sr", 0.3158, 0.7881, 0.8155], ["O", 0.0046, 0.6533, 0.0829], ["Sr", 0.3253, 0.4547, 0.3497], ["O", 0.5936, 0.2757, 0.5808], ["O", 0.2283, 0.3035, 0.2021], ["Sr", 0.7323, 0.2714, 0.1862], ["O", 0.2088, 0.5368, 0.1826], ["Sc", 0.3263, 0.6643, 0.1614], ["Sc", 0.8365, 0.4826, 0.3946], ["O", 0.3125, 0.6915, 0.9998], ["Sc", 0.5234, 0.1655, 0.3294], ["O", 0.445, 0.2947, 0.3884], ["Sr", 0.2189, 0.3557, 0.78], ["O", 0.077, 0.8141, 0.4244], ["O", 0.2281, 0.3568, 0.5567], ["O", 0.4939, 0.5226, 0.4717], ["Sr", 0.8973, 0.8147, 0.5019], ["O", 0.6736, 0.1308, 0.3695], ["O", 0.5928, 0.8885, 0.492], ["Sr", 0.4318, 0.2978, 0.0487], ["O", 0.785, 0.3947, 0.0296], ["O", 0.4672, 0.7605, 0.6743], ["O", 0.7585, 0.4426, 0.7968], ["O", 0.4744, 0.1594, 0.9023], ["Sr", 0.2687, 0.1602, 0.3171], ["O", 0.9263, 0.0924, 0.8856], ["O", 0.2022, 0.5944, 0.4612], ["Sc", 0.5943, 0.803, 0.7796], ["O", 0.2405, 0.5693, 0.7709], ["O", 0.9903, 0.8973, 0.1025], ["Sr", 0.6466, 0.0819, 0.58], ["O", 0.084, 0.1361, 0.3908], ["O", 0.7177, 0.9226, 0.7523], ["O", 0.953, 0.6661, 0.6604], ["Sr", 0.1727, 0.8488, 0.0622], ["O", 0.8591, 0.9219, 0.3381], ["Sr", 0.5969, 0.7739, 0.0561], ["Sr", 0.0338, 0.3111, 0.2966], ["O", 0.9786, 0.9299, 0.7037]]}, "run_times": ["r²SCAN and HSE06 on the channel's crystal in our DFT code (4 atoms): 11 s on 16 vCPUs (Intel Xeon).", "melt and quench of the insulator on the channel with PET-MAD, 10 runs (291 atoms): 1,248 to 2,898 s each on 16 vCPUs (AMD EPYC, Intel Xeon).", "r²SCAN relaxation of the stack in our DFT code, 10 runs (381 atoms): 662 to 1,728 s each on 16 vCPUs (Intel Xeon).", "melt, quench and vibrations of the glass with PET-MAD, on its energy's gradient, 6 runs (101 atoms): 3,146 to 3,506 s each on 4 vCPUs (AMD EPYC).", "r²SCAN relaxation of the glass in our DFT code, 6 runs (101 atoms): 205 to 567 s each on 16 vCPUs (AMD EPYC, Intel Xeon).", "levels of the glass in our DFT code, once with HSE06 and twice with dielectric-dependent PBE0, 6 runs (101 atoms): 300 to 724 s each on 16 vCPUs (AMD EPYC, Intel Xeon)."]}